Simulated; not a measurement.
{"formula": "MgZn7O8", "space_group": "P3m1", "property": "spontaneous polarisation and its reversal", "method": {"name": "r²SCAN, by the Berry phase along a path from a relaxed non-polar structure, at 0 K", "program": "The DFT code, with our own scripts for that structure, the path, the branch and the barrier", "known_error": "In our tests on 22 ferroelectric phases, the polarisation at 0 K was typically 28% from the one measured at finite temperature and usually too high, by half or more in all five with barriers under 5 meV per atom. At worst it was 6.6 times the measured one in SrBi₂Ta₂O₉ and 3.5 times in Sn₂P₂S₆, or 1.9 and 2.3 times other published values, which we took up only after seeing those misses. No measurement tests the barrier or the field."}, "notes": ["The polarisation is the change from the reference, a non-polar structure halfway to the reversed crystal, on the one branch that the Berry phase follows over 7 points of a path from there to the crystal, which are interpolated and not relaxed. It is the charge that this route carries, and one that moves other atoms, or turns whole molecules, can give another size or the opposite sign.", "The reference was relaxed with its symmetry held, and is given with its own axes, origin and order of sites.", "The shifts of the crystal's sites run from the reference to the crystal, and are measured from the mean of the O atoms.", "The reference is the top of the path. Another route could be easier.", "The ideal field comes from the path's steepest slope of the energy against the polarisation, with the whole crystal turning over at once. Real crystals switch at far lower fields, by moving the walls between domains, if they don't break down first.", "The remaining notes are on the crystal's structure and ground state.", "The gap of an oxide of Zn, Cd, In or tetravalent Sn in r²SCAN is often half the real one."], "values": {"spontaneous_polarisation_μC_per_cm2": 83.7, "switching_barrier_upper_bound_meV_per_atom": 48.5, "polar_well_depth_upper_bound_meV_per_atom": 48.5, "ideal_switching_field_upper_bound_MV_per_cm": 20.7, "its_components_along_the_axes_μC_per_cm2": {"c": 83.7}, "quanta_between_branches_μC_per_cm2": {"c": 44.1}, "shifts_along_the_polarisation_Å": {"Mg": 0.62, "Zn1": 0.62, "Zn2": 0.61, "Zn3": 0.62, "O1": 0.0, "O2": 0.0, "O3": 0.0, "O4": 0.0}, "reference_band_gap_eV": 1.58, "reference_energy_above_the_crystal_meV_per_atom": 48.5, "reference_structure": {"space_group": "P-6m2", "cell": {"a": 6.865, "c": 4.416}, "sites": [["Mg", "1a", 0, 0, 0], ["Zn", "1d", "1/3", "2/3", 0.5], ["Zn", "3j", 0.5007, 0.4993, 0], ["Zn", "3k", 0.8327, 0.1673, 0.5], ["O", "1b", 0, 0, 0.5], ["O", "1c", "1/3", "2/3", 0], ["O", "3j", 0.8338, 0.1662, 0], ["O", "3k", 0.5, 0.5, 0.5]]}}, "structure": {"cell": {"a": 6.479, "c": 5.198}, "sites": [["Mg", "1a", 0, 0, 0], ["Zn", "1b", "1/3", "2/3", 0.4987], ["Zn", "3d", 0.5007, 0.4993, 0.9979], ["Zn", "3d", 0.8332, 0.1668, 0.5005], ["O", "1a", 0, 0, 0.3794], ["O", "1b", "1/3", "2/3", 0.8801], ["O", "3d", 0.5001, 0.4999, 0.3797], ["O", "3d", 0.8342, 0.1658, 0.881]], "relaxed_in": "r²SCAN", "starting_structure": "a calculated one from the Materials Project"}, "ground_state": {"method": "r²SCAN", "program": "dft", "energy_above_hull_meV_per_atom": 12, "magnetic_order": "none"}, "notes_on_the_results": {"notes": ["The path has a gap at every point that was calculated."]}, "run_times": {"this_property": ["r²SCAN relaxation, 2 runs (16 atoms, 80 k-points): 11 s (2 steps) and 59 s (11 steps) on 4 vCPUs (AMD EPYC).", "r²SCAN single point (16 atoms, 324 k-points): 14 s on 4 vCPUs (AMD EPYC).", "r²SCAN single point with band energies, 2 runs (16 atoms, 80 k-points): 7 s (bands at 6 k-points) and 13 s (bands at 43 k-points) on 4 vCPUs (AMD EPYC).", "r²SCAN single point with Berry-phase polarisation, 7 runs (16 atoms, 200 k-points): 26 to 32 s each on 4 vCPUs (AMD EPYC), summing to 3.5 min.", "Together these used 21 vCPU-minutes."]}}